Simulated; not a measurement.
{"formula": "Sr2AlNbO6", "space_group": "Fm-3m", "property": "point defect", "of": {"defect": "F on O's site"}, "method": {"name": "HSE06 supercell at one k-point, with the atoms held where r²SCAN left them after a search in PBEsol, and corrected for its size", "program": "VASP 6.6.1, with our DFT code for the band gap and the permittivities, and pydefect 0.10.1 for the correction"}, "notes": ["Charges from +1 to −1 were calculated, in a supercell of 60 atoms whose images lie 9.5 Å apart. There, at one mean-value k-point, away from Γ, VASP relaxed eight defect structures with PBEsol, and then, with r²SCAN, the best at each charge that the defect held. A relaxation stops, often at its first step in the second functional, once it is predicted to gain under 4 meV more in the first or 8 meV in the second, and that gain is counted. One that runs out of steps may have up to 50 meV left. The size correction (after Kumagai and Oba) uses a static permittivity of 26.", "Only the nearest neighbours are listed, so longer bonds may be left out.", "In such a compound of Nb, HSE06's gap may be too wide as well as too narrow, and the levels' depths err with it.", "The remaining notes are on the crystal's structure and ground state.", "In a wide-gap oxide of Ti, V, Nb, Ta, Mo or W, the gap in r²SCAN is typically 0 to 15% below the measured edge of absorption, by our tests."], "caution": "Some of these results are doubtful; see the notes after them.", "structure": {"cell": {"a": 7.788}, "sites": [["Sr", "8c", 0.25, 0.25, 0.25], ["Al", "4a", 0, 0, 0], ["Nb", "4b", 0.5, 0.5, 0.5], ["O", "24e", 0.2455, 0, 0]], "relaxed_in": "r²SCAN", "starting_structure": "a calculated one from the Materials Cloud three-dimensional crystals database, as copied in the data set Massive Atomic Diversity"}, "values": {"host_band_gap_eV": 4.51, "stable_charges": [1, 0], "further_charges_may_be_stable": true, "transition_levels": [{"charges": "+1/0", "above_valence_band_eV": 3.96, "below_conduction_band_eV": 0.56}]}, "ground_state": {"method": "r²SCAN", "program": "our DFT code", "energy_above_hull_meV_per_atom": 0, "magnetic_order": "none"}, "notes_on_the_results": {"notes": ["VASP then ran HSE06 on two of the defect's structures and on the perfect cell, with the atoms held. Those are the states that were stable in r²SCAN or might become so, and the hybrid hasn't tested any other charge. The valence-band top is the perfect cell's highest level, moved by r²SCAN's step from its k-point to the true top, and the gap of 4.5 eV is HSE06's by our DFT code.", "As the Fermi level rises through the gap, the defect's charge goes from +1 to 0. (+1/0) lies 3.96 eV above the valence-band top and 0.56 eV below the conduction-band bottom. No negative state was found to be stable in the gap (but no starting structure put a second electron into the first one's distortion).", "Counting from the valence-band top, the study from r²SCAN's energies, in the same gap, has (+1/0) at 3.70 eV. That study's energy at a charge of 0 isn't plain r²SCAN's, whose self-interaction tends to spread a carrier. The trapped electron's energy is taken from its orbital, as calculated in the same structure without that carrier.", "At a charge of +1, it has 1 Al at 1.94 Å, 1 Nb at 2.21 Å and 4 Sr at 2.79 Å, where O had 1 Al at 1.91 Å, 1 Nb at 1.98 Å and 4 Sr at 2.75 Å. At a charge of 0, with one unpaired electron and 82% of the atoms' spin on one Nb, it has 1 Al at 1.90 Å, 1 Nb at 2.19 Å and 4 Sr at 2.77 to 2.81 Å, where O had 1 Al at 1.91 Å, 1 Nb at 1.98 Å and 4 Sr at 2.75 Å.", "With self-interaction taken out, the study in r²SCAN traps an electron 0.81 eV from the conduction-band bottom, at a charge of 0. Methods can differ by half an eV or more on such a carrier, even on one structure.", "At a charge of −1 the extra electrons spread widely from each of the search's usual starting structures that settled in PBEsol, whose conduction band lies too low. So three distorted starting structures were relaxed again at a k-point where that band lies 0.05 eV higher. None gave a settled structure with those electrons localised in the gap. A DX centre isn't ruled out."], "on_the_method": {"known_error": "Twenty donors' levels were 0.13 eV from measured ones on average, but the eight deeper than 0.1 eV were 0.3 off and the worst 1.2."}}, "run_times": {"this_property": ["Our DFT code, r²SCAN single point (10 atoms, 4×4×4 k-mesh): 4 s on 4 vCPUs (Intel Xeon 6975P-C).", "Our DFT code, HSE06 single point (10 atoms, 4×4×4 k-mesh): 8 s on 16 vCPUs (Intel Xeon).", "Our DFT code, r²SCAN single point with band energies (10 atoms, 6×6×6 k-mesh, bands at 4 k-points): 6 s on 4 vCPUs (Intel Xeon 6975P-C).", "Our DFT code, r²SCAN DFPT Γ-point phonons, permittivity and Born charges with their ground state (10 atoms, 4×4×4 k-mesh, further k-points of its own for the field's response): 24 s on 4 vCPUs (AMD EPYC).", "pydefect, finite-size charge corrections, 11 runs: 2 s each on 4 vCPUs (AMD EPYC), summing to 22 s.", "Its runs, timed or not, include those on the perfect crystal, and the semilocal search for the defect's structures."]}}